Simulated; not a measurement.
{"formula": "ZnPuF5", "space_group": "C2/c", "property": "Bader charges", "method": {"name": "r²SCAN+U (U = 1 eV on Pu), with Bader's analysis of the density", "program": "our DFT code", "known_error": "In our tests on over 100 crystals, our DFT code's and VASP's mean charges of an element differed by 0.01 e in the median, and by about 0.3 e at most, in perchlorates, where our DFT code's match a calculation with all the electrons."}, "notes": ["A Bader charge is not an oxidation state: in a salt it's usually smaller, and in an alloy it also counts how the atoms share the space.", "Our own script averages the atoms' charges, and gives any maximum of the density on a bond between two like atoms of a non-metal or metalloid to those atoms.", "The values leave out spin–orbit coupling.", "The remaining notes are on the crystal's structure and ground state.", "With spin–orbit coupling a gap in r²SCAN+U is usually too narrow, so it needn't be nearer the real one than the gap without.", "r²SCAN+U can choose the wrong magnetic order, or give one to a crystal that really has none."], "caution": "The crystal's structure or ground state is in some doubt; see the notes after the results.", "values": {"mean_charges_e": {"Zn": 1.54, "Pu": 2.36, "F": -0.78}, "mean_basin_volumes_Å3": {"Zn": 8.7, "Pu": 18.7, "F": 16.1}}, "structure": {"cell": {"a": 9.261, "b": 6.7, "c": 7.883, "beta": 115.42}, "sites": [["Zn", "4a", 0, 0, 0], ["Pu", "4e", 0, 0.4481, 0.25], ["F", "4e", 0, 0.09, 0.25], ["F", "8f", 0.0151, 0.3061, 0.9733], ["F", "8f", 0.2329, 0.0281, 0.6225]], "relaxed_in": "r²SCAN+U (U = 1 eV on Pu)", "starting_structure": "a calculated one from the Alexandria database"}, "ground_state": {"method": "r²SCAN+U", "program": "our DFT code", "energy_above_hull_meV_per_atom": 98, "magnetic_order": "antiferromagnetic", "kind_of_order_is_decided_in_this_method": false}, "notes_on_the_results": {"notes": ["The basins leave out 2% of the cell, where the density is under 0.001 electrons per bohr³.", "The remaining notes are on the crystal's structure and ground state.", "The ground state's moments on plutonium are the spins alone, without the orbital moments that spin–orbit coupling brings. The real moments on plutonium, and their order, may be quite different, or they may vanish.", "The magnetic order is undecided, since the lowest states are too close to rank with confidence.", "The gap depends on the order: in r²SCAN+U and on the same k-points, another state, with a net moment of 5.0 μB per formula unit, has a gap that is 0.10 eV narrower."]}, "run_times": {"this_property": ["Our DFT code, r²SCAN+U single point with Bader charges (14 atoms, 196 k-points, spin-polarised): 64 s on 16 vCPUs (Intel Xeon)."]}}